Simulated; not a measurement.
{"material": "amorphous Si₆₄Al₃₆ oxide", "family": "silicate glasses and oxynitrides", "design": {"base": "Si", "second": "Al", "second_percent": 36, "third": null, "third_percent": 0, "fourth": null, "fourth_percent": 0, "nitrogen": 0}, "nominal_atomic_percent": {"Al": 12.77, "O": 64.54, "Si": 22.7}, "method": "One cell of this glass, which learned potentials quenched from the melt and DFT then relaxed. One cell's values scatter about the glass's. Springs kept the hot anions from pairing. So fast a quench leaves more disorder than a real glass has, and the composition may really crystallise or unmix. VASP then calculated the cells in r²SCAN+rVV10 at one k-point, without spin. A cell counts as relaxed if no force is over 0.15 eV/Å. A learned potential proposes how the ions follow a strain or a field, and directions in which it slides are pinned. That can leave one cell's modulus a fifth too high. The moduli are Voigt's averages, an upper bound. Neighbours are counted within 1.32 times the cation's usual distance to its three nearest anions, and their means are over the cations. The mean bond length averages each kind of bond's median. The formation energy is from the elements' crystals and molecules, whose runs had their own cutoff and k-meshes, with no correction. The electrons' responses are plain r²SCAN's. The spectrum is of independent electrons on a finer mesh, with the empty bands raised by HSE06's shift. Tauc's line is fitted where α is 30,000 to 200,000 per cm, and no gap is given where it ends well below the cells' lowest transitions. The index is at 633 nm, from ε∞ in a finite field, with that spectrum's dispersion.", "check_against_measurements": {"summary": "Against measurements on dense films and bulk glasses of oxides and oxynitrides, this method's mean error, and its root-mean-square error in a change, were: density 1% low and 5% (45 cases); Young's modulus 18% low and 21% (29 cases); index 1% high and 3% (34 cases); dielectric constant κ 3% low and 37% (76 cases); Tauc gap 13% low and 23% (31 cases, and 1 with no value). Over amorphous materials of all sorts, they were 1% high and 2% for 50 bond lengths, and 1% high and 13% for 53 coordination numbers. No formation energy or thermal conductivity was compared.", "properties": {"density": {"bar": "met", "least_change_taken_as_resolved": "12%"}, "Young's modulus": {"bar": "missed, with an error in a change of 21% (23% among films), against a bar of 11% and 64% for predicting no change", "least_change_taken_as_resolved": "26%"}, "refractive index": {"bar": "missed, with an error in a change of 4.1% among films, against a bar of 3.5% and 19% for predicting no change", "least_change_taken_as_resolved": "7%"}, "dielectric constant κ": {"bar": "missed, with an error in a change of 37% (45% among films), against a bar of 15% and 90% for predicting no change", "least_change_taken_as_resolved": "57%"}, "Tauc gap": {"bar": "missed, with an error in a change of 23%, against a bar of 9% and 39% for predicting no change", "least_change_taken_as_resolved": "26%"}, "mean bond length": {"bar": "missed, with an error in a change of 2.7% among films, against a bar of 2% and 22% for predicting no change", "least_change_taken_as_resolved": "4%"}, "mean coordination number": {"bar": "missed, with an error in a change of 13% (15% among films), against a bar of 10% and 69% for predicting no change", "least_change_taken_as_resolved": "17%"}}}, "atoms_in_the_cell": {"Al": 12, "O": 64, "Si": 23}, "density_g_per_cm3": 2.449, "youngs_modulus_gpa": 85.589, "mean_coordination": 4.057, "mean_bond_length_angstrom": 1.68, "formation_energy_ev_per_atom": -3.005, "bulk_modulus_gpa": 57.186, "shear_modulus_gpa": 34.221, "failures": [], "structure_from_the_learned_potential": {"cubic_cell_side_angstrom": 11.069, "positions_angstrom": {"Al": [[8.769, 2.898, 5.476], [6.854, 0.959, 5.744], [4.979, 10.715, 10.981], [2.121, 1.341, 1.129], [0.464, 10.693, 3.588], [3.026, 5.942, 4.419], [7.437, 9.399, 1.434], [5.132, 7.406, 5.516], [7.885, 8.797, 4.663], [10.869, 0.751, 6.803], [5.495, 7.721, 0.687], [6.335, 3.855, 7.436]], "O": [[8.107, 10.484, 8.746], [7.817, 7.027, 4.379], [0.866, 9.001, 3.642], [2.192, 3.598, 7.458], [9.81, 7.357, 10.419], [7.404, 7.72, 0.749], [8.331, 5.377, 0.15], [7.684, 10.284, 6.067], [10.441, 10.576, 9.942], [3.407, 5.193, 9.422], [3.297, 7.442, 5.53], [7.272, 5.34, 7.397], [7.248, 7.029, 9.416], [7.837, 1.153, 1.888], [3.944, 10.338, 5.708], [10.885, 5.238, 0.499], [10.111, 0.323, 2.979], [5.706, 9.495, 1.007], [4.362, 3.206, 0.086], [5.396, 6.747, 2.08], [6.929, 3.117, 0.388], [5.903, 8.803, 4.715], [2.482, 2.827, 1.844], [4.525, 4.277, 2.56], [2.983, 8.631, 7.875], [3.487, 1.866, 5.87], [5.744, 1.063, 10.49], [9.352, 3.229, 1.32], [5.887, 0.413, 4.35], [5.702, 7.341, 7.126], [2.855, 5.255, 0.844], [4.094, 9.892, 3.208], [0.196, 7.619, 1.49], [1.113, 1.281, 10.852], [5.932, 3.283, 8.996], [7.17, 2.74, 6.3], [4.86, 5.995, 4.429], [4.496, 9.732, 9.68], [8.949, 4.505, 4.891], [8.729, 1.458, 10.456], [9.644, 8.833, 4.909], [10.044, 2.106, 6.28], [2.477, 8.738, 1.637], [0.692, 0.937, 8.223], [2.683, 4.325, 4.929], [10.072, 10.02, 7.136], [8.202, 8.074, 7.313], [8.228, 1.373, 4.491], [3.254, 0.224, 7.976], [1.993, 6.619, 3.248], [6.963, 4.843, 3.263], [9.332, 5.637, 2.586], [5.647, 0.828, 7.024], [4.205, 7.249, 10.738], [1.849, 10.096, 9.733], [3.533, 0.114, 0.918], [0.841, 8.2, 6.364], [8.395, 10.104, 0.277], [7.891, 9.918, 3.12], [2.203, 6.166, 7.362], [1.511, 6.867, 10.358], [4.396, 4.34, 6.961], [0.464, 10.779, 5.4], [1.795, 0.169, 2.539]], "Si": [[0.773, 0.254, 9.664], [3.0, 6.217, 10.631], [5.524, 5.465, 2.989], [5.731, 2.666, 10.449], [2.298, 7.683, 6.821], [8.902, 10.946, 10.122], [4.126, 0.573, 6.689], [1.364, 7.913, 2.56], [3.012, 10.168, 2.1], [10.854, 9.275, 5.806], [8.439, 9.691, 7.39], [8.217, 2.228, 0.725], [9.472, 4.832, 1.189], [3.145, 3.392, 6.13], [3.173, 9.916, 8.837], [8.258, 6.887, 10.67], [3.557, 3.878, 1.317], [0.102, 6.79, 0.107], [4.998, 10.188, 4.488], [7.103, 6.889, 7.786], [8.314, 5.561, 3.87], [3.036, 4.902, 7.931], [8.534, 0.468, 3.166]]}}, "structure_relaxed_by_dft": {"cubic_cell_side_angstrom": 11.057, "positions_angstrom": {"Al": [[8.742, 2.896, 5.49], [6.842, 0.96, 5.733], [4.987, 10.704, 10.971], [2.133, 1.34, 1.125], [0.468, 10.69, 3.575], [3.027, 5.933, 4.408], [7.427, 9.396, 1.435], [5.131, 7.396, 5.506], [7.871, 8.796, 4.652], [10.851, 0.733, 6.8], [5.493, 7.71, 0.693], [6.306, 3.859, 7.42]], "O": [[8.102, 10.502, 8.722], [7.8, 7.02, 4.402], [0.869, 8.998, 3.636], [2.187, 3.583, 7.434], [9.801, 7.351, 10.397], [7.401, 7.719, 0.758], [8.323, 5.377, 0.169], [7.674, 10.267, 6.042], [10.427, 10.574, 9.936], [3.396, 5.174, 9.415], [3.298, 7.432, 5.515], [7.249, 5.338, 7.384], [7.234, 7.016, 9.414], [7.818, 1.167, 1.89], [3.934, 10.313, 5.706], [10.881, 5.236, 0.505], [10.098, 0.326, 2.974], [5.698, 9.484, 1.016], [4.339, 3.187, 0.078], [5.394, 6.739, 2.086], [6.909, 3.133, 0.389], [5.896, 8.794, 4.702], [2.481, 2.819, 1.859], [4.547, 4.255, 2.546], [2.984, 8.617, 7.868], [3.497, 1.852, 5.862], [5.756, 1.062, 10.483], [9.336, 3.236, 1.339], [5.868, 0.421, 4.343], [5.683, 7.346, 7.124], [2.861, 5.253, 0.851], [4.078, 9.882, 3.202], [0.189, 7.622, 1.486], [1.128, 1.288, 10.831], [5.916, 3.282, 8.979], [7.131, 2.745, 6.279], [4.862, 5.981, 4.428], [4.506, 9.716, 9.672], [8.95, 4.499, 4.906], [8.719, 1.478, 10.447], [9.63, 8.824, 4.891], [9.977, 2.075, 6.327], [2.477, 8.721, 1.62], [0.706, 0.915, 8.205], [2.699, 4.309, 4.905], [10.061, 10.008, 7.116], [8.185, 8.071, 7.32], [8.214, 1.376, 4.492], [3.255, 0.221, 7.982], [1.996, 6.612, 3.24], [6.972, 4.833, 3.265], [9.336, 5.649, 2.602], [5.651, 0.8, 7.022], [4.218, 7.233, 10.716], [1.848, 10.07, 9.733], [3.536, 0.112, 0.903], [0.843, 8.191, 6.35], [8.364, 10.107, 0.265], [7.877, 9.921, 3.114], [2.206, 6.154, 7.345], [1.516, 6.864, 10.347], [4.395, 4.326, 6.955], [0.465, 10.776, 5.386], [1.791, 0.166, 2.519]], "Si": [[0.779, 0.251, 9.656], [3.003, 6.21, 10.62], [5.529, 5.45, 2.989], [5.718, 2.667, 10.434], [2.3, 7.673, 6.808], [8.887, 10.953, 10.105], [4.126, 0.558, 6.691], [1.365, 7.905, 2.552], [3.007, 10.153, 2.083], [10.847, 9.263, 5.783], [8.426, 9.687, 7.375], [8.199, 2.245, 0.729], [9.471, 4.837, 1.206], [3.152, 3.381, 6.112], [3.174, 9.894, 8.837], [8.25, 6.883, 10.665], [3.554, 3.867, 1.32], [0.105, 6.788, 0.102], [4.985, 10.176, 4.478], [7.086, 6.886, 7.784], [8.316, 5.56, 3.884], [3.027, 4.888, 7.923], [8.521, 0.477, 3.163]]}}, "run_times": ["melt and quench on the learned potential PET-MAD-S 1.6 (with VASP's single points, to correct its pressure), 4 runs (96 to 104 atoms): 6,552 to 7,646 s each on 4 vCPUs (AMD EPYC).", "r²SCAN+rVV10 relaxation in VASP, 6 runs (96 to 104 atoms): 175 to 389 s each on 16 vCPUs (AMD EPYC, Intel Xeon).", "r²SCAN response to a field in VASP, 4 runs (96 to 104 atoms): 804 to 1,397 s each on 16 vCPUs (AMD EPYC, Intel Xeon).", "r²SCAN response to a field in VASP (again, by damped steps, as the Born charges had missed their sum rule), 3 runs (96 to 104 atoms): 1,145 to 2,626 s each on 16 vCPUs (AMD EPYC).", "r²SCAN+rVV10 force constants in VASP, 4 runs (96 to 104 atoms): 423 to 732 s each on 16 vCPUs (AMD EPYC, Intel Xeon).", "r²SCAN+rVV10 elastic constants in VASP, 6 runs (96 to 104 atoms): 600 to 1,135 s each on 16 vCPUs (AMD EPYC, Intel Xeon).", "HSE06 levels in VASP, 4 runs (96 to 104 atoms): 95 to 136 s each on 16 vCPUs (AMD EPYC).", "r²SCAN optical spectrum in VASP, 4 runs (96 to 104 atoms): 308 to 836 s each on 16 vCPUs (AMD EPYC).", "melt and quench on the learned potential PET-MAD-S 1.6, 2 runs (99 atoms): 3,842 to 4,016 s each on 4 vCPUs (AMD EPYC, Intel Xeon)."]}